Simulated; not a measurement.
{"formula": "AcAlV2O8", "space_group": "P-3m1", "property": "spin–orbit splittings at the band edges", "method": {"name": "r²SCAN with spin–orbit coupling", "program": "dft", "known_error": "In our tests on 11 semiconductors with no atom heavier than tellurium, r²SCAN's split-off energies were typically 5% under the measured ones (in Carrier and Wei, arXiv:cond-mat/0403409), while its gaps are usually too narrow, and its spin splittings have had only one test against measurement (Sakano et al., arXiv:1205.3005)."}, "notes": ["The bands, and so the gap, were made self-consistent with spin–orbit coupling, with no atom moved.", "The crystal has an inversion, which with time reversal keeps every level twofold, so no band's spins are split.", "Coordinates of k are in the reciprocal axes of the conventional cell.", "The remaining notes are on the crystal's structure and ground state.", "In our tests on thirteen oxides of pentavalent V, the gap in r²SCAN was from 13% narrower than the measured one to 30% wider, and more often wider."], "values": {"r²SCAN_gap_without_the_coupling_eV": 3.62, "r²SCAN_gap_with_the_coupling_eV": 3.62, "valence_top_at": "Γ", "conduction_bottom_at": "near k = (0.4, 0, 0.26)", "valence_spin_splitting_meV": 0, "valence_spin_splitting_coefficient_α_eV_Å": 0, "conduction_spin_splitting_meV": 0, "conduction_spin_splitting_coefficient_α_eV_Å": 0}, "structure": {"cell": {"a": 5.388, "c": 6.721}, "sites": [["Al", "1a", 0, 0, 0], ["Ac", "1b", 0, 0, 0.5], ["V", "2d", "1/3", "2/3", 0.246], ["O", "2d", "1/3", "2/3", 0.4948], ["O", "6i", 0.1573, 0.8427, 0.1749]], "relaxed_in": "r²SCAN", "starting_structure": "a calculated one from the Alexandria database"}, "ground_state": {"method": "r²SCAN", "program": "dft", "energy_above_hull_meV_per_atom": 11, "magnetic_order": "none"}, "notes_on_the_results": {"notes": ["Without the coupling, neither edge is a threefold level that lies clear of the other bands, so no split-off energy is given."]}, "run_times": {"this_property": ["r²SCAN+SOC single point with band energies (12 atoms, 72 k-points, with a search for the band edges over many further k-points): 96 s on 16 vCPUs (Intel Xeon)."]}}